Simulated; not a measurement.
{"formula": "Na2CeUSe4", "space_group": "P2/m", "property": "effective masses", "method": {"name": "r²SCAN+rVV10 without spin–orbit coupling or phonons, as the bare bands' conductivity masses, averaged over each edge's carriers at 300 K", "program": "The DFT code and BoltzTraP2 26.3.1", "known_error": "We have no test on magnets or on bands as narrow as its holes', whose masses depend strongly on the functional, and whose real carriers often hop as small polarons."}, "notes": ["A carrier's mass is the harmonic mean over directions.", "The distance to the next band is the least at one k-point, among the states within 0.1 eV of the edge.", "The masses are averaged over magnetic domains.", "The moments are held in their order, which a real crystal may have lost at 300 K. Another order, even of nearly the same energy, can halve or double a heavy mass.", "Values are capped at 50 mₑ. A heavier mass is only rough, and the interpolation's noise can make it far too light.", "In reality an actinide's 5f bands are much changed by spin–orbit coupling and by correlation, which are left out, so the figures for any edge that is made of them are only a rough guide.", "The remaining notes are on the crystal's structure and ground state.", "r²SCAN leaves the 4f electron of trivalent Ce at the Fermi level, which can make an insulator a metal. A partly filled 4f shell has several states in r²SCAN, and a calculation can end in one that is up to 0.1 eV per atom above the lowest.", "A partly filled 5f shell has several states in r²SCAN, and a calculation can end in one that is up to 0.1 eV per atom above the lowest, with another gap and another ranking of the magnetic orders.", "The ground state's moments on uranium are the spins alone, without the orbital moments that spin–orbit coupling brings. The real moments on uranium, and their order, may be quite different, or they may vanish.", "r²SCAN puts the filled 5f levels of uranium too high and the empty ones too low, so the real gap may be much wider than r²SCAN's.", "With spin–orbit coupling a gap in r²SCAN+rVV10 is usually too narrow, so it needn't be nearer the real one than the gap without.", "r²SCAN+rVV10 can choose the wrong magnetic order, or give one to a crystal that really has none."], "caution": "Some of these results are doubtful; see the notes after them.", "structure": {"cell": {"a": 7.394, "b": 4.272, "c": 7.287, "beta": 109.74}, "sites": [["Na", "1a", 0, 0, 0], ["Na", "1e", 0.5, 0.5, 0], ["Ce", "1f", 0, 0.5, 0.5], ["U", "1g", 0.5, 0, 0.5], ["Se", "2m", 0.2497, 0, 0.7407], ["Se", "2n", 0.256, 0.5, 0.2602]], "relaxed_in": "r²SCAN+rVV10", "starting_structure": "a calculated one from the Alexandria database"}, "values": {"electron_mass_mₑ": 0.8, "electron_masses_by_direction_mₑ": {"at 8° from a": 0.75, "along b": 0.78, "at 8° from the normal to the ab plane": 0.87}, "electron_density_of_states_mass_mₑ": 0.87, "effective_density_of_conduction_states_at_300_K_per_cm3": 2e+19, "distance_to_the_next_conduction_band_of_its_spin_eV": 0.01, "hole_mass_mₑ": 5.5, "hole_masses_by_direction_mₑ": {"along a": 2.8, "along b": 5.6, "normal to the ab plane": "over 50"}, "hole_density_of_states_mass_mₑ": 8.1, "effective_density_of_valence_states_at_300_K_per_cm3": 5.8e+20, "distance_to_the_next_valence_band_of_its_spin_eV": 0.0}, "ground_state": {"method": "r²SCAN+rVV10", "program": "dft", "energy_above_hull_meV_per_atom": 3, "magnetic_order": "antiferromagnetic"}, "notes_on_the_results": {"notes": ["Holes: 2.81 mₑ along a, 5.59 along b and 160 normal to the ab plane, with a harmonic mean of 5.54. Their density-of-states mass, with all bands and valleys, is 8.13 mₑ. At the edge's own wavevector, the next band of its spin lies 0.04 eV lower. Among the states within 0.1 eV of the edge, that vertical distance falls to zero.", "The gap of these bands, 0.44 eV, is well under HSE06's, 1.17, so their edges may be other states than the real ones, or have other shapes.", "The conduction band may be cerium's 4f, which r²SCAN misplaces.", "The magnetic cell is twice as large as the crystal's primitive cell. That folds the bands, so the next band can be the same one, brought from another wavevector."]}, "run_times": {"this_property": ["r²SCAN+rVV10 single point with band energies, 6 runs (16 atoms, 105 k-points, spin-polarised): from 63 s (bands at 63 k-points) to 4.2 min (bands at 299 k-points) on 16 vCPUs (Intel Xeon), summing to 15 min.", "BoltzTraP2, band interpolation and Boltzmann transport (16 atoms, 20 bands, 595 irreducible k-points): 56 s on 4 vCPUs (AMD EPYC).", "Together these used 4.2 vCPU-hours."]}}